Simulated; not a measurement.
{"title": "Diffusion of K through RuAl, by Al vacancies", "series": ["Guests in RuAl, on the Al site", "K in intermetallic compounds, on a host atom's site"], "method": "Plane-wave PAW DFT in our DFT code, in a neutral periodic cell of the ideal crystal, of fixed size, at 0 K, with no zero-point energy or spin–orbit coupling. The learned potentials PET-MAD-S 1.6 and PET-OMat-S 1.0 proposed starting structures, and give none of the values. r²SCAN relaxed them with quicker settings: a 2×2×2 k-mesh, a smearing of 0.2 eV, coarser grids, larger cores for a host's late metals, and plane waves that fade out around 390 eV. r²SCAN's energies are single points at those structures, on a 5×5×5 mesh (interpolated from a coarser one) with that cutoff at 450 eV and a search for lower electronic and magnetic states, and are extrapolated from a smearing of 0.1 eV to none. PBEsol, RPBE and optB86b-vdW gave single points on the coarse mesh, with spin only where r²SCAN has moments and with those structures stretched to each one's own lattice, and take r²SCAN's correction for the mesh.", "search": "As the barrier was high, each potential led a search of its own. In the one that is kept, the potential found 22 forms and tried 134 paths between them. Over both, r²SCAN made 55 relaxations, screened the saddles that could matter by single points, and made 30 climbing-image elastic bands, from bent starts. No saddle's vibrations were calculated. The search allows one vacancy, within 5.4 Å of the guest, and at most one host atom on a wrong site, so it leaves out clusters of vacancies. This is diffusion through the perfect lattice, while in a real film grain boundaries are often much faster.", "definitions": "The migration barrier is the highest saddle of the lowest path found on which the guest can travel without end, over the defect's lowest form. The pair has to travel as a whole, so the vacancy must also get round the guest, or leave it and come back. A binding energy is positive where the two attract. The activation energies are the highest saddle over the lone guest on its site, with and without the cost of making the vacancy, and hold at low temperature while few guests are paired. But where a vacancy costs less than the binding energy, most guests on these sites are paired in equilibrium, so the one with equilibrium vacancies counts from the pair, and equals the migration barrier. Clusters aren't allowed for. A guest that prefers another sort of site has to pay that difference too. A removed host atom goes to a reservoir at either of two limits. Each is where the host meets that pure element (hexagonal close-packed Ru; face-centred cubic Al) or, if that comes first, where the other element's vacancies cost nothing. Each method has its own limits, which are named as in r²SCAN. These are outer bounds, which ignore antisites, the host's other compounds and any that the guest would form. A relaxation volume is by how much the defect would swell a free crystal, and directions are on the conventional cell's three axes.", "known_errors": "Against measurements, the main method's activation energies with equilibrium vacancies, taken at a pure element's chemical potential or midway between the two and not at these records' narrower limits, were 51% off on average (2.25 eV, and at worst 101% too high, for Mo in MoSi₂) for 10 cases in TiC, ZrC, NbC, NiAl, MoSi₂, TiSi₂, CoSi₂ and TiN, and 9 were too high. That misses our mark for the values. The other functionals erred alike. The cell's size and the search's limits explain a part. The rest, which wasn't tested, is probably that real samples are off stoichiometry, and diffuse by clusters of defects or along boundaries. So diffusion in a real film may be many decades faster. The barrier wasn't checked apart from the other terms. In tests, a final mesh 1.6 times as dense moved 9 barriers by 0.01 eV on average (0.4% of their size, and 0.03 eV at most), and 21 vacancies' formation energies by 0.03 eV on average (1.4% of their size, and 0.13 eV at most). Cells of twice the size moved 14 barriers by 0.09 eV on average (3.0% of their size, and 0.39 eV at most), and 12 vacancies' formation energies by 0.07 eV on average (2.3% of their size, and 0.29 eV at most). VASP in our DFT code's place moved 7 barriers by 0.01 eV on average (0.3% of their size, and 0.02 eV at most), and 4 vacancies' formation energies by 0.01 eV on average (0.3% of their size, and 0.02 eV at most). The search can miss a lower path or form. Of 53 routes that a test searched again, twice as hard and with other potentials, 4 ended with a saddle or a resting form over 0.1 eV lower, and 2 with one that much higher, by up to 23% of the barrier. Binding energies are less sure in proportion. The denser mesh moved 7 of them by 0.03 eV on average (9% of their size, and 0.06 eV at most), and the larger cells moved 10 by 0.04 eV (10%, and 0.14 eV at most).", "doubts": ["Some of these results are doubtful; see the notes after them."], "host": {"name": "RuAl", "structure": "CsCl type", "space_group": "Pm-3m (221)", "r²SCAN lattice constants, Å": [2.983, 2.983, 2.983], "r²SCAN bulk modulus, GPa": 220, "supercell": "108 sites, at least 12.66 Å from their images", "formation energy, eV per atom": {"r²SCAN": -0.71, "PBEsol": -0.63, "RPBE": -0.63, "optB86b-vdW": -0.63}, "r²SCAN mean Bader charges, e": {"Ru": -2.12, "Al": 2.12}, "r²SCAN chemical potentials, in eV from the pure elements'": {"Ru-rich": {"Ru": 0.0, "Al": -1.42}, "Al-rich": {"Ru": -1.42, "Al": 0.0}}}, "values": {"migration barrier, eV": {"r²SCAN": 3.53, "PBEsol": 3.42, "RPBE": 3.21, "optB86b-vdW": 3.25}, "vacancy's formation energy, eV": {"against pure Al": {"r²SCAN": 3.77, "PBEsol": 3.79, "RPBE": 3.54, "optB86b-vdW": 3.7}, "Ru-rich": {"r²SCAN": 2.35, "PBEsol": 2.54, "RPBE": 2.27, "optB86b-vdW": 2.45}, "Al-rich": {"r²SCAN": 3.77, "PBEsol": 3.79, "RPBE": 3.54, "optB86b-vdW": 3.7}}, "activation energy with equilibrium vacancies, eV": {"Ru-rich": {"PBEsol": 4.48, "RPBE": 3.91, "optB86b-vdW": 4.24}, "Al-rich": {"PBEsol": 5.74, "RPBE": 5.18, "optB86b-vdW": 5.5}}, "the lone vacancy": "It rebuilds itself, which gains 0.94 eV in r²SCAN with the quicker settings. Empty or shared site: Ru. An atom of Ru stands on a site of Al.", "the path's highest hop that moves the guest": {"in which": "an atom of Ru moves 3.26 Å and the guest moves 1.26 Å", "its top over the lowest pair, eV": {"r²SCAN": 3.53, "PBEsol": 3.42, "RPBE": 3.21, "optB86b-vdW": 3.25}}, "directions": "That barrier is for travel in all three dimensions."}, "rates": {"about": "Each is log₁₀ of a rate in s⁻¹, as ν exp(−E/kT) with that functional's energy. ν is 3.7 THz, the frequency in a sine-shaped well of the limiting hop's r²SCAN height, length and mass. That leaves out the entropy and the number of equivalent hops, which can add two or more decades, and an error of 0.1 eV is 0.75 decades at 400 °C.", "one pair's passages over the highest saddle": {"100 °C": {"r²SCAN": -35.1, "PBEsol": -33.6, "RPBE": -30.8, "optB86b-vdW": -31.4}, "400 °C": {"r²SCAN": -13.8, "PBEsol": -13.0, "RPBE": -11.5, "optB86b-vdW": -11.8}, "800 °C": {"r²SCAN": -4.0, "PBEsol": -3.5, "RPBE": -2.5, "optB86b-vdW": -2.7}}}, "the lowest form, in r²SCAN": {"form": "The guest lies off the sites, 1.29 Å from the nearest. Empty or shared sites: Al (1.3 Å from the guest), Ru (1.3 Å from the guest). An atom of Ru (3.6 Å from the guest) stands on a site of Al.", "guest's nearest atoms' distances, Å": {"Ru": [2.59, 2.6, 2.6, 3.21, 3.21, 3.22], "Al": [2.74, 2.74, 2.75, 3.3, 3.31, 3.31]}, "guest's Bader charge, e": 0.49, "guest's Bader volume, Å³": 13.6, "guest's moment, μB": 0.0, "relaxation volume, Å³": 8.6, "atoms around the guest (x y z from it, Å)": "Ru -0.76 0.76 -2.36; Ru -0.76 -2.36 0.78; Ru 2.36 0.76 0.78; Al 0.88 2.44 -0.87; Al -2.45 -0.89 -0.87; Al 0.88 -0.88 2.45; Ru 2.21 0.73 -2.21; Ru -0.73 -2.22 -2.21; Ru 2.21 -2.22 0.76; Al -2.27 2.27 -0.79; Al 0.80 2.27 2.28; Al -2.27 -0.80 2.28"}, "the highest saddle, in r²SCAN": {"on a hop in which": "an atom of Ru moves 3.26 Å and the guest moves 1.26 Å", "guest's nearest atoms' distances, Å": {"Ru": [2.44, 2.7, 2.7, 2.7, 2.72, 2.73, 2.75], "Al": [3.02, 3.08, 3.08, 3.08, 3.12, 3.12]}, "guest's Bader charge, e": 0.46, "guest's Bader volume, Å³": 12.1, "guest's moment, μB": 0.0, "relaxation volume, Å³": 14.4, "atoms around the guest (x y z from it, Å)": "Ru 1.70 0.08 1.75; Ru 1.49 -1.50 -1.68; Ru -1.65 1.55 1.48; Ru -1.58 -1.53 -1.58; Ru 1.48 1.56 -1.66; Ru -1.68 -1.54 1.51; Ru -1.56 1.61 -1.59; Al -0.10 -3.01 -0.11; Al -0.09 3.07 -0.09; Al -3.08 0.06 -0.10; Al -0.08 0.04 -3.08; Al 3.10 0.03 -0.26; Al -0.29 0.06 3.11"}, "path": {"about": "Energies here are r²SCAN's with the quicker settings, over form A, which is the lowest with the final ones. These hops can be repeated without end, and each round advances the guest by 2.11 Å along [0 1 1] on average.", "forms": {"A": {"energy, eV": 0.0, "form": "The guest lies off the sites, 1.29 Å from the nearest. Empty or shared sites: Al (1.3 Å from the guest), Ru (1.3 Å from the guest). An atom of Ru (3.6 Å from the guest) stands on a site of Al."}, "B": {"energy, eV": 0.11, "form": "The guest lies off the sites, 0.98 Å from the nearest. Empty or shared sites: Al (1.0 Å from the guest), Ru (1.6 Å from the guest). An atom of Ru (3.3 Å from the guest) stands on a site of Al."}, "C": {"energy, eV": 0.4, "form": "The guest lies off the sites, 1.2 Å from the nearest. Empty or shared sites: Al (1.2 Å from the guest), Ru (1.4 Å from the guest). An atom of Ru (4.3 Å from the guest) stands on a site of Al."}, "D": {"energy, eV": 2.04, "form": "The guest is on a site of Ru, 0.14 Å from its centre. Empty or shared site: Al (5.0 Å from the guest). An atom of Ru (2.7 Å from the guest) stands on a site of Al."}, "E": {"energy, eV": 0.27, "form": "The guest lies off the sites, 1.25 Å from the nearest. Empty or shared sites: Al (1.2 Å from the guest), Ru (1.3 Å from the guest). An atom of Ru (2.8 Å from the guest) stands on a site of Al."}, "F": {"energy, eV": 2.02, "form": "The guest lies off the sites, 1.49 Å from the nearest. Empty sites: Al (1.5 Å from the guest), Al (1.5 Å from the guest)."}}, "hops": [{"from": "B", "to": "C", "in which": "an atom of Ru moves 3.26 Å and the guest moves 1.26 Å", "top, eV": 3.38}, {"from": "C", "to": "D", "in which": "an atom of Ru moves 2.5 Å, an atom of Ru moves 2.41 Å and the guest moves 1.53 Å", "top, eV": 2.36}, {"from": "D", "to": "E", "in which": "an atom of Al moves 2.88 Å and the guest moves 1.37 Å", "top, eV": 3.32}, {"from": "E", "to": "F", "in which": "an atom of Ru moves 3.11 Å and the guest moves 1.3 Å", "top, eV": 2.91}, {"from": "F", "to": "E", "in which": "an atom of Ru moves 3.11 Å and the guest moves 1.3 Å", "top, eV": 2.91}, {"from": "E", "to": "D", "in which": "an atom of Al moves 2.88 Å and the guest moves 1.37 Å", "top, eV": 3.32}, {"from": "D", "to": "C", "in which": "an atom of Ru moves 2.5 Å, an atom of Ru moves 2.41 Å and the guest moves 1.53 Å", "top, eV": 2.36}, {"from": "C", "to": "B", "in which": "an atom of Ru moves 3.26 Å and the guest moves 1.26 Å", "top, eV": 3.38}]}, "notes_on_the_results": {"doubts": ["The final run for the lowest pair fell 0.05 eV into another electronic or magnetic state, and the atoms weren't relaxed again.", "The final run for another saddle fell 0.24 eV into another electronic or magnetic state, and the atoms weren't relaxed again.", "The final run for the lone vacancy fell 0.07 eV into another electronic or magnetic state, and the atoms weren't relaxed again."]}, "run_times": ["r²SCAN relaxation of the perfect supercell, in our DFT code (108 atoms): 33 s on 16 vCPUs (AMD EPYC).", "r²SCAN single points at the full cutoff, on the fine mesh with a search for lower electronic states, and on the coarse mesh, in our DFT code, 2 runs (107 to 108 atoms): 963 to 1,224 s each on 16 vCPUs (AMD EPYC).", "single points in PBEsol, RPBE, optB86b-vdW, in our DFT code, 2 runs (107 to 108 atoms): 70 to 1,050 s each on 8 vCPUs (AMD EPYC).", "relaxations of a reference crystal or molecule in each functional, in our DFT code, 8 runs (1 to 2 atoms): 5 to 15 s each on 8 vCPUs (AMD EPYC).", "a search for forms and paths with the learned potential PET-MAD-S 1.6, which only proposes structures (107 atoms): 476 s on 8 vCPUs (Intel Xeon).", "a stretch of the search for the lowest path, which is many r²SCAN relaxations and elastic bands, in our DFT code, 2 runs (107 atoms): 238 to 401 s each on one H100.", "a search for forms and paths with the learned potential PET-OMat-S 1.0, which only proposes structures (107 atoms): 1,275 s on 8 vCPUs (AMD EPYC).", "r²SCAN single points at the full cutoff, on the fine mesh with a search for lower electronic states, and on the coarse mesh, in our DFT code, 4 runs (107 to 108 atoms): 59 to 87 s each on one H100.", "single points in PBEsol, RPBE, optB86b-vdW, in our DFT code, 2 runs (107 to 108 atoms): 12 to 67 s each on one H100.", "a search for single sites' forms with the learned potential PET-MAD-S 1.6, which only proposes structures, 2 runs (107 to 108 atoms): 81 to 123 s each on 4 vCPUs (AMD EPYC, Intel Xeon).", "r²SCAN relaxations of one site, in our DFT code, 2 runs (107 to 108 atoms): 59 to 65 s each on 8 vCPUs (AMD EPYC, Intel Xeon 6975P-C)."]}